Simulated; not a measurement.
{"formula": "Y3Cu", "space_group": "Pnma", "property": "Bader charges", "method": {"name": "r²SCAN, with Bader's analysis of the density", "program": "our DFT code", "known_error": "In our tests on over 100 crystals, our DFT code's and VASP's mean charges of an element differed by 0.01 e in the median, and by about 0.3 e at most, in perchlorates, where our DFT code's match a calculation with all the electrons."}, "notes": ["Sites are numbered by element in the order of the structure's list, and are given only where an element's atoms differ by 0.05 e or more.", "A Bader charge is not an oxidation state: in a salt it's usually smaller, and in an alloy it also counts how the atoms share the space.", "Our own script averages the atoms' charges, and gives any maximum of the density on a bond between two like atoms of a non-metal or metalloid to those atoms.", "Electrons between the atoms, as in an electride, count as an atom's unless the density has a maximum there."], "caution": "The crystal's structure or ground state is in some doubt; see the notes after the results.", "structure": {"cell": {"a": 6.949, "b": 9.817, "c": 6.479}, "sites": [["Y", "4c", 0.0249, 0.25, 0.1397], ["Y", "8d", 0.1819, 0.0638, 0.6807], ["Cu", "4c", 0.394, 0.25, 0.9443]], "relaxed_in": "r²SCAN", "starting_structure": "a calculated one from the Alexandria database"}, "values": {"mean_charges_e": {"Y": 0.85, "Cu": -2.54}, "charges_of_unlike_sites_e": {"Y1": 1.04, "Y2": 0.75}, "mean_basin_volumes_Å3": {"Y": 25.2, "Cu": 35.0}}, "ground_state": {"method": "r²SCAN", "program": "our DFT code", "energy_above_hull_meV_per_atom": 12, "magnetic_order": "ferromagnetic"}, "notes_on_the_results": {"notes": ["The remaining notes are on the crystal's structure and ground state.", "DFT often gives a metal weak moments that the real one lacks, so this one's may not be real."]}, "run_times": {"this_property": ["Our DFT code, r²SCAN single point with Bader charges (16 atoms, 192 k-points, spin-polarised): 63 s on 16 vCPUs (AMD EPYC)."]}}